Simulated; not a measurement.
{"formula": "Cs2ThBr2Cl4", "space_group": "C2/m", "property": "band gap", "method": {"name": "HSE06, without phonons or spin–orbit coupling, but for the values that name the coupling", "program": "dft"}, "notes": ["The change that spin–orbit coupling makes to the gap is from HSE06 made self-consistent with it.", "Coordinates of k are in the reciprocal axes of the conventional cell."], "structure": {"cell": {"a": 13.421, "b": 7.588, "c": 6.084, "beta": 91.28}, "sites": [["Cs", "4i", 0.3398, 0, 0.2623], ["Th", "2a", 0, 0, 0], ["Br", "4i", 0.1775, 0, 0.7525], ["Cl", "8j", 0.0816, 0.2567, 0.2462]], "relaxed_in": "r²SCAN+rVV10", "starting_structure": "a calculated one from the Alexandria database"}, "values": {"band_gap_eV": 5.81, "gap_type": "direct", "valence_top_at": "Γ", "conduction_bottom_at": "Γ", "least_direct_gap_eV": 5.81, "band_gap_with_spin_orbit_eV": 5.71, "least_direct_gap_with_spin_orbit_eV": 5.71}, "ground_state": {"method": "r²SCAN+rVV10", "program": "dft", "energy_above_hull_meV_per_atom": 11, "band_gap_eV": 4.83, "band_gap_with_spin_orbit_eV": 4.74, "magnetic_order": "none"}, "notes_on_the_results": {"notes": ["The valence bands are as high at a point near k = (0.41, 0.37, −0.31), to within 0.01 eV."], "on_the_method": {"known_error": "In our tests on ten ionic halides to which it gave 4 to 6 eV, HSE06 was 1.1 to 2.6 eV narrower than the measured band gap."}}, "run_times": {"this_property": ["HSE06 single point with band energies, 2 runs (9 atoms): 5 s (18 k-points, bands at 1 k-point) and 16 s (24 k-points, bands at 6 k-points) on 16 vCPUs.", "HSE06+SOC single point with band energies (9 atoms, 18 k-points, bands at 1 k-point): 25 s on 16 vCPUs (AMD EPYC).", "Together these used 12 vCPU-minutes."]}}